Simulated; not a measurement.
{"formula": "SrLaAuTe2S", "space_group": "Cmcm", "property": "refractive index and optical absorption", "method": {"name": "r²SCAN+rVV10 by independent particles, moved to HSE06's gap, without excitons, local fields, phonons or spin–orbit coupling", "program": "dft", "known_error": "In our tests on 54 crystals with direct gaps over 1.2 eV, it missed the refractive index measured below the gap by 3% on average, while Abbe numbers were about a quarter too high, and absorption near the edge was often only half the measured."}, "notes": ["If p, d or f levels of Au and Te form a band edge, spin–orbit coupling mixes them, which can brighten a weak or forbidden transition, though not one that parity forbids, and can shrink the spread between polarisations. r²SCAN+rVV10 misplaces the f levels of La, so the transitions from or to them are unreliable.", "The onsets share the error of HSE06's gap. In our tests on 150 semiconductors to which it gave 1 to 4 eV, HSE06 missed the measured gap by 0.3 eV on average, and was up to about 1 eV too narrow in ionic ones.", "The remaining notes are on the crystal's structure and ground state.", "Without spin–orbit coupling, a narrow gap in r²SCAN+rVV10 of a compound of Sb, Te, Hg or Tl can be too wide as well as too narrow.", "With spin–orbit coupling a gap in r²SCAN+rVV10 is usually too narrow, so it needn't be nearer the real one than the gap without."], "caution": "Some of these results are doubtful; see the notes after them.", "values": {"refractive_index_at_long_wavelengths": 2.93, "electronic_permittivity": 8.56, "refractive_index_at_589_nm": 3.45, "refractive_index_at_589_nm_by_polarisation": {"along a": 3.42, "along b": 3.63, "along c": 3.29}, "birefringence_at_long_wavelengths": 0.143, "birefringence_at_589_nm": 0.336, "abbe_number": null, "onset_of_direct_absorption_at_1_per_μm_eV": 1.76, "onset_above_band_gap_eV": 0.33, "onset_of_direct_absorption_at_10_per_μm_eV": 2.44, "direct_absorption_at_589_nm_per_μm": 4.1, "efficiency_of_an_ideal_solar_cell_0.5_μm_thick_by_direct_absorption_percent": 25.0}, "structure": {"cell": {"a": 4.384, "b": 14.563, "c": 10.844}, "sites": [["Sr", "4c", 0, 0.2769, 0.25], ["La", "4a", 0, 0, 0], ["Au", "4c", 0, 0.5228, 0.25], ["Te", "8f", 0, 0.346, 0.5662], ["S", "4c", 0, 0.923, 0.25]], "relaxed_in": "r²SCAN+rVV10", "starting_structure": "a calculated one from the Open Quantum Materials Database"}, "ground_state": {"method": "r²SCAN+rVV10", "program": "dft", "energy_above_hull_meV_per_atom": 98, "magnetic_order": "none"}, "notes_on_the_results": {"notes": ["Every transition is moved up by 0.34 eV, which makes the least direct gap 1.43 eV, as in HSE06. That is also its band gap.", "The transition across r²SCAN+rVV10's least direct gap, at Γ, is weak: its Kane energy 2|p|²/m is 0.98 eV, as a mean over polarisations (1.7 along a, 0.00 along b and 1.2 along c). That is summed over the 2 transitions within about 0.03 eV of the lowest. The first transition at that point whose mean Kane energy is 1 eV or more lies 0.32 eV higher.", "Direct absorption that is under 1 per μm, but can still matter in a thick piece, begins at the least direct gap of 1.43 eV.", "Some polarisation reaches 1 per μm at 1.74 eV, and at 2.00 eV all of them do, a spread of 0.25 eV. By axis, it is first reached at 2.00 eV along a, 1.74 eV along b and 1.93 eV along c.", "Up to 8 eV, the mean ε₂, smoothed by 0.1 eV, has a peak of 11 at 4.7 eV.", "Light of 589 nm lies above the direct gap, so the index there is the real part of a complex one, which we haven't tested and which can change fast with the wavelength. The mean index rises by 0.4407 from 656 to 486 nm, for an Abbe number of 5.6, which doesn't count, since the crystal absorbs at or near those wavelengths.", "Sunlight (AM1.5G) offers 31.6 mA/cm² above the band gap of 1.43 eV, of which a film 500 nm thick on a mirror, with no reflection at its front, absorbs 24.1. With only the radiative loss of a perfect absorber with that gap, a film's efficiency would be 25.0%.", "Spin–orbit coupling, which is left out, narrows the least direct gap by 0.14 eV, and may move the onsets by as much."]}, "run_times": {"this_property": ["HSE06 single point with band energies (12 atoms, 48 k-points, bands at 1 k-point): 24 s on 16 vCPUs (AMD EPYC).", "r²SCAN+rVV10 single point with independent-particle optics (12 atoms, 81 k-points, 174 bands, k·p interpolation between the k-points): 2.3 min on 4 vCPUs (AMD EPYC).", "r²SCAN+rVV10 single point with independent-particle optics (12 atoms, 81 k-points, 1 k-point for the optics, 54 empty bands): 36 s on 4 vCPUs (AMD EPYC).", "Together these used 18 vCPU-minutes."]}}